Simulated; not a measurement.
{"formula": "Y7AuSe5", "space_group": "Cmcm", "property": "electric field gradients and quadrupole couplings", "method": {"name": "r²SCAN+rVV10", "program": "dft", "known_error": "These runs use's own PAW data, which differ from the ground state's."}, "notes": ["The gradients are for atoms at rest. Vzz is the tensor's principal value of largest size. A coupling is the size of eQVzz/h, for the isotope's tabulated quadrupole moment Q (Stone, IAEA, INDC(NDS)-0833, 2021). A site's number counts its element's sites in the structure's order.", "Spin–orbit coupling is left out, which can move the gradients at and beside Au. In our tests it moved some heavy elements' by next to nothing, and Bi's in Bi₂Se₃ by over half."], "caution": "Some of these results are doubtful; see the notes after them.", "structure": {"cell": {"a": 3.995, "b": 13.283, "c": 24.248}, "sites": [["Y", "4c", 0, 0.4661, 0.25], ["Y", "8f", 0, 0.0895, 0.6135], ["Y", "8f", 0, 0.1938, 0.1796], ["Y", "8f", 0, 0.3621, 0.5371], ["Au", "4c", 0, 0.8012, 0.25], ["Se", "4a", 0, 0, 0], ["Se", "8f", 0, 0.2773, 0.0714], ["Se", "8f", 0, 0.4477, 0.6426]], "relaxed_in": "r²SCAN+rVV10", "starting_structure": "a calculated one from the Alexandria database"}, "values": {"sites": {"Y1": {"Vzz_1e21_V_per_m2": 1.8, "asymmetry": 0.53}, "Y2": {"Vzz_1e21_V_per_m2": 1.43, "asymmetry": 0.09}, "Y3": {"Vzz_1e21_V_per_m2": -3.11, "asymmetry": 0.78}, "Y4": {"Vzz_1e21_V_per_m2": -1.05, "asymmetry": 0.19}, "Au": {"Vzz_1e21_V_per_m2": -17.4, "asymmetry": 0.69, "Vzz_axis": "along c", "isotope": "197Au", "quadrupole_coupling_size_MHz": 230, "highest_NQR_line_MHz": 124}, "Se1": {"Vzz_1e21_V_per_m2": 3.41, "asymmetry": 0.23}, "Se2": {"Vzz_1e21_V_per_m2": 1.22, "asymmetry": 0.51}, "Se3": {"Vzz_1e21_V_per_m2": -1.43, "asymmetry": 0.43}}}, "ground_state": {"method": "r²SCAN+rVV10", "program": "dft", "energy_above_hull_meV_per_atom": 14, "magnetic_order": "none"}, "notes_on_the_results": {"notes": ["At Au, a coarser mesh of k-points changes the gradient by 14%.", "By Löwdin's projections in the DFT code, Au's d orbitals hold 9.53 electrons, and dxy + dx²−y² − (dxz + dyz)/2 − dz² is −0.01, with z along the axis of Vzz. These counts move charge from anions to cations, so they compare only between sites with like neighbours, and to about 0.03 electron. A positive imbalance makes Vzz more positive, but uneven p orbitals, which aren't counted, often outweigh it.", "The gradient at Au is less sure than the known error says. Those of linear gold(I) were 11 to 38% too small, and those of square-planar gold(III) up to 1.9 mm/s off, most of all where the measured one is near zero.", "At Y1, Y2, Y3, Y4, Se1, Se2 and Se3, a coarser mesh of k-points may change the gradient by up to a quarter, or by 0.04 × 10²¹ V/m² where it is small."]}, "run_times": {"this_property": ["r²SCAN+rVV10 single point with electric field gradients (26 atoms, 216 k-points): 3.6 min on 4 vCPUs (Intel Xeon).", "r²SCAN+rVV10 single point with electric field gradients on a coarser k-mesh as a check (26 atoms, 96 k-points): 64 s on 4 vCPUs (Intel Xeon).", "r²SCAN+rVV10 single point (26 atoms, 150 k-points): 1.8 min on 16 vCPUs (Intel Xeon).", "Together these used 47 vCPU-minutes."]}}